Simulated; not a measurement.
{"formula": "Sc3Co", "space_group": "Pnma", "property": "plasma frequency and Fermi velocity", "method": {"name": "r²SCAN", "program": "The DFT code and BoltzTraP2 26.3.1", "known_error": "In our tests on 28 metals, its plasma frequencies missed the measured ones by 13% in the median and were mostly too high, most of all in the magnets Fe and FeSn, at 1.7 and 2.6 times the measured."}, "notes": ["BoltzTraP2 interpolated the bands from 1936 irreducible k-points. The sums over the Fermi surface are at 300 K, without spin–orbit coupling. The plasma frequency is Drude's, unscreened. All electrons are taken to have one mean free path λ, which isn't calculated. Correlations that make electrons heavier are left out.", "The remaining notes are on the crystal's structure and ground state.", "A crystal with this formula and space group has been made, but this one began from another, predicted structure, and needn't have the same arrangement of atoms.", "r²SCAN puts the magnetic metals Cr, Fe and Co too low in energy beside many of their compounds, so one that has been made can seem unstable, most of all where that element is among its competing phases."], "values": {"plasma_frequency_eV": 1.61, "rms_fermi_velocity_1e5_m_per_s": 1.43, "resistivity_times_mean_free_path_1e-16_ohm_m2": 30.2, "lowest_plasma_frequency_eV": 1.36, "highest_plasma_frequency_eV": 1.78, "resistivity_times_mean_free_path_along_best_axis_1e-16_ohm_m2": 26.6, "resistivity_times_mean_free_path_along_worst_axis_1e-16_ohm_m2": 41.4}, "structure": {"cell": {"a": 6.386, "b": 8.59, "c": 5.875}, "sites": [["Sc", "4c", 0.0435, 0.25, 0.12], ["Sc", "8d", 0.1757, 0.0628, 0.6786], ["Co", "4c", 0.3966, 0.25, 0.9689]], "relaxed_in": "r²SCAN", "starting_structure": "a calculated one from the Alexandria database"}, "ground_state": {"method": "r²SCAN", "program": "dft", "energy_above_hull_meV_per_atom": 19, "magnetic_order": "none"}, "notes_on_the_results": {"notes": ["The plasma frequency is 1.78 eV along c, 1.65 along b and 1.36 along a, with a root mean square of 1.61. On their own k-mesh, these sums have 0.98 states per eV and atom at the Fermi level.", "The resistivity times λ is 26.6 × 10⁻¹⁶ Ω m² along c, 26.7 along b and 41.4 along a, with a harmonic mean of 30.2."]}, "run_times": {"this_property": ["r²SCAN single point with band energies, 10 runs (16 atoms, 144 k-points): from 29 s (bands at 54 k-points) to 95 s (bands at 968 k-points) on 16 vCPUs, summing to 9.0 min.", "BoltzTraP2, band interpolation and Boltzmann transport, 5 runs (16 atoms, 12 bands): from 4 s (54 irreducible k-points) to 35 s (1,936 irreducible k-points) on 4 vCPUs (AMD EPYC), summing to 57 s.", "Together these used 2.5 vCPU-hours."]}}